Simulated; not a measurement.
{"formula": "Ca6Zn5In", "space_group": "Cmmm", "property": "electric field gradients and quadrupole couplings", "method": {"name": "r²SCAN", "program": "dft", "known_error": "In our tests on 74 crystals, 83 quadrupole couplings of various elements lay typically 10% from the measured ones, and within 25% four times in five, though small ones can be far off."}, "notes": ["The gradients are for atoms at rest. Vzz is the tensor's principal value of largest size. A coupling is the size of eQVzz/h, for the isotope's tabulated quadrupole moment Q (Stone, IAEA, INDC(NDS)-0833, 2021). A site's number counts its element's sites in the structure's order.", "Spin–orbit coupling is left out, which can move the gradients at and beside In. In our tests it moved some heavy elements' by next to nothing, and Bi's in Bi₂Se₃ by over half."], "caution": "Some of these results are doubtful; see the notes after them.", "values": {"sites": {"Ca1": {"Vzz_1e21_V_per_m2": 0.36, "asymmetry": 0.26, "isotope": "43Ca", "quadrupole_coupling_size_MHz": 0.359, "highest_NQR_line_MHz": 0.076}, "Ca2": {"Vzz_1e21_V_per_m2": -0.71, "asymmetry": 0.35, "isotope": "43Ca", "quadrupole_coupling_size_MHz": 0.7, "highest_NQR_line_MHz": 0.148}, "Zn1": {"Vzz_1e21_V_per_m2": 1.02, "asymmetry": 0.68, "isotope": "67Zn", "quadrupole_coupling_size_MHz": 3.02, "highest_NQR_line_MHz": 0.841}, "Zn2": {"Vzz_1e21_V_per_m2": null}, "Zn3": {"Vzz_1e21_V_per_m2": -1.49, "asymmetry": 0.27, "isotope": "67Zn", "quadrupole_coupling_size_MHz": 4.4, "highest_NQR_line_MHz": 1.3}, "In": {"Vzz_1e21_V_per_m2": -1.87, "asymmetry": 0.31, "Vzz_axis": "along c", "isotope": "115In", "quadrupole_coupling_size_MHz": 34.9, "highest_NQR_line_MHz": 5.77}}}, "structure": {"cell": {"a": 5.177, "b": 15.583, "c": 7.47}, "sites": [["Ca", "4k", 0, 0, 0.2399], ["Ca", "8n", 0, 0.3305, 0.2457], ["Zn", "2b", 0.5, 0, 0], ["Zn", "4i", 0, 0.1667, 0], ["Zn", "4j", 0, 0.1602, 0.5], ["In", "2c", 0.5, 0, 0.5]], "relaxed_in": "r²SCAN", "starting_structure": "a calculated one from the Alexandria database"}, "ground_state": {"method": "r²SCAN", "program": "dft", "energy_above_hull_meV_per_atom": 41, "magnetic_order": "none"}, "notes_on_the_results": {"notes": ["In 10²¹ V/m², Vzz comes out as −0.23 (asymmetry 0.92) at Zn2. That isn't given as a value, since it changes much with the k-points.", "At In, a coarser mesh of k-points changes the gradient by 14%.", "By Löwdin's projections, In's p orbital along the axis of Vzz holds 1.02 electrons, and the two across it 1.03 each on average. These counts move charge from anions to cations, so they compare only between sites with like neighbours, and to about 0.03 electron. In our tests an imbalance of under 0.2 electron followed the gradient poorly.", "At Ca1, Ca2, Zn1 and Zn3, a coarser mesh of k-points may change the gradient by up to a quarter, or by 0.04 × 10²¹ V/m² where it is small.", "Where the asymmetry is near 1, Vzz's sign and axis say little."]}, "run_times": {"this_property": ["r²SCAN single point with electric field gradients, 2 runs (12 atoms): 11 s (320 k-points) and 20 s (576 k-points) on 16 vCPUs (AMD EPYC).", "r²SCAN single point (12 atoms, 320 k-points): 17 s on 16 vCPUs (AMD EPYC).", "Together these used 13 vCPU-minutes."]}}